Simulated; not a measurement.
{"formula": "BiInO4", "space_group": "P2/c", "property": "Seebeck coefficient against doping and temperature", "of": {"carriers": "holes"}, "method": {"name": "Boltzmann equation at a constant relaxation time, on HSE06's bands with spin–orbit coupling", "program": "The DFT code and BoltzTraP2 26.3.1", "known_error": "In our tests on 16 doped crystals with gaps under 1 eV in r²SCAN, it missed 66 measured coefficients by 20 μV/K in the median, and nine in ten by under 70. Our tests had bands that were fitted to HSE06's levels at fewer k-points."}, "notes": ["Each mass is that of one parabolic band with as many holes and the same conductivity or Seebeck coefficient. Those are of the holes alone, and count the undoped crystal's own among them.", "The values without an axis are for grains of all orientations side by side. In so low a symmetry the axes are the conductivity's principal ones, which are found anew at each doping and temperature.", "While one sign of carrier conducts, the coefficient depends on how the relaxation time changes with energy, and not on its length. The second set of values has scattering in proportion to the density of states, which in doped crystals missed measurements by more, nearly always falling short, and sometimes had the wrong sign.", "Doping only moves the Fermi level in the static crystal's bands, which is crude at 10²¹ per cm³. Phonon drag and polarons are left out, and whether the crystal can be so doped or so heated isn't calculated.", "The remaining notes are on the crystal's structure and ground state.", "The gap of an oxide of Zn, Cd, In or tetravalent Sn in r²SCAN is often half the real one."], "caution": "Some of these results are doubtful; see the notes after them.", "structure": {"cell": {"a": 4.947, "b": 5.876, "c": 5.395, "beta": 91.66}, "sites": [["Bi", "2e", 0, 0.1746, 0.25], ["In", "2f", 0.5, 0.6725, 0.25], ["O", "4g", 0.2277, 0.0991, 0.9301], ["O", "4g", 0.2663, 0.3965, 0.4183]], "relaxed_in": "r²SCAN", "starting_structure": "a calculated one from the Open Quantum Materials Database"}, "values": {"net_doping_per_cm3": [1e+18, 1e+19, 1e+20, 1e+21], "seebeck_coefficient_microvolt_per_K": {"300 K": [759, 561, 365, 182], "600 K": [848, 649, 451, 257], "900 K": [410, 687, 496, 299]}, "seebeck_coefficient_with_scattering_by_density_of_states_microvolt_per_K": {"300 K": [667, 469, 275, 111], "600 K": [745, 584, 388, 198], "900 K": [-721, -313, 422, 252]}, "seebeck_coefficient_by_axis_microvolt_per_K": {"best conducting": {"300 K": [748, 550, 355, 179], "600 K": [840, 642, 444, 249], "900 K": [510, 677, 484, 286]}, "second": {"300 K": [772, 573, 376, 185], "600 K": [846, 648, 450, 254], "900 K": [448, 683, 491, 294]}, "third": {"300 K": [760, 562, 366, 182], "600 K": [869, 671, 473, 282], "900 K": [204, 716, 530, 334]}}, "conductivity_over_relaxation_time_1e18_per_ohm_m_s": {"300 K": [0.0086, 0.086, 0.84, 7.6], "600 K": [0.0059, 0.058, 0.58, 5.5], "900 K": [0.0064, 0.045, 0.45, 4.3]}, "conductivity_over_relaxation_time_by_axis_1e18_per_ohm_m_s": {"best conducting": {"300 K": [0.012, 0.12, 1.2, 10], "600 K": [0.0076, 0.076, 0.75, 7.1], "900 K": [0.0072, 0.056, 0.55, 5.3]}, "second": {"300 K": [0.0096, 0.096, 0.96, 9.1], "600 K": [0.0068, 0.068, 0.68, 6.5], "900 K": [0.0071, 0.052, 0.51, 5.0]}, "third": {"300 K": [0.0043, 0.043, 0.42, 3.7], "600 K": [0.0031, 0.031, 0.31, 3.0], "900 K": [0.0048, 0.028, 0.28, 2.7]}}, "undoped_seebeck_coefficient_microvolt_per_K": {"900 K": -548}, "undoped_seebeck_coefficient_with_scattering_by_density_of_states_microvolt_per_K": {"900 K": -542}, "undoped_seebeck_coefficient_by_axis_microvolt_per_K": {"best conducting": {"900 K": -570}, "second": {"900 K": -542}, "third": {"900 K": -528}}, "undoped_conductivity_over_relaxation_time_1e18_per_ohm_m_s": {"900 K": 0.017}, "undoped_conductivity_over_relaxation_time_by_axis_1e18_per_ohm_m_s": {"best conducting": {"900 K": 0.019}, "second": {"900 K": 0.017}, "third": {"900 K": 0.015}}, "undoped_carriers_of_each_sign_per_cm3": {"900 K": 1.1e+17}, "fermi_level_below_the_valence_band_top_eV": {"300 K": [-0.16, -0.1, -0.04, 0.03], "600 K": [-0.39, -0.27, -0.15, -0.03], "900 K": [-0.64, -0.47, -0.29, -0.1]}, "conductivity_mass_in_electron_masses": {"300 K": [3.3, 3.3, 3.3, 3.7], "600 K": [4.8, 4.8, 4.8, 5.1], "900 K": [6.3, 6.3, 6.3, 6.5]}, "seebeck_mass_in_electron_masses": {"300 K": [7.8, 7.8, 7.9, 8.2], "600 K": [7.8, 7.8, 7.8, 7.7], "900 K": [7.3, 7.3, 7.3, 7.3]}, "highest_power_factor_over_relaxation_time_1e10_W_per_m_K2_s": {"300 K": 25, "600 K": 36, "900 K": 39}, "doping_at_that_power_factor_per_cm3": {"300 K": 1e+21, "600 K": 1e+21, "900 K": 1e+21}, "seebeck_coefficient_at_that_power_factor_microvolt_per_K": {"300 K": 182, "600 K": 257, "900 K": 299}, "gap_of_these_bands_eV": 1.16}, "ground_state": {"method": "r²SCAN", "program": "dft", "energy_above_hull_meV_per_atom": 28, "magnetic_order": "none"}, "notes_on_the_results": {"notes": ["HSE06's levels were calculated at every k-point. A rough fit to them, from r²SCAN's bands, served only to choose the first of those k-points.", "The bands have a gap of 1.16 eV, against a gap of 0.27 eV in r²SCAN with spin–orbit coupling.", "Within 0.3 eV of their top, the valence bands have maxima at a point near k = (0.08, 0.5, 0.22) (2 valleys), at Γ (one valley, 0.01 eV lower), at a point near k = (0.14, 0.5, 0.12) (2 valleys, 0.16 eV lower), at a point near k = (0.18, 0, −0.06) (2 valleys, 0.16 eV lower) and further off at other points. Here k is in the reciprocal axes of the conventional cell. Valleys with a barrier of under 15 meV between them count as one. Where two bands cross, the interpolation can make the crossing look like a valley.", "The sums count the calculated bands' states within 1.2 eV of the band edges, with BoltzTraP2's limit on the Fermi function's argument (fd._FD_XMAX) set to 60. For the second set, our script finds the mean squared velocity at each energy in bins of 0.005 meV, on up to eight randomly shifted k-meshes.", "BoltzTraP2 interpolated the bands from 377 k-points that symmetry leaves distinct, and misses further points near the edges by about 3 meV. As a check, the sums were repeated with those further points in the interpolation, with other random shifts. That changes the given tables of Seebeck coefficients and conductivities by 1% or less, with a coefficient's size taken as at least 86 μV/K and at most 500.", "The undoped crystal's own electrons and holes change the coefficient by 10 μV/K or more up to 10¹⁸ per cm³ at 900 K, and the second set's often at heavier doping and lower temperature too. Those values hang on the gap, and on giving electrons and holes the same relaxation time.", "The undoped values hang on the gap, and the coefficient above all on the assumption that electrons and holes have the same relaxation time. At 300 and 600 K so few carriers cross the gap that they aren't given.", "The highest power factor is sought among the dopings of 10¹⁷ to 10²¹ per cm³ that give the coefficient the carriers' own sign, and leave the Fermi level within 0.5 eV of the gap. At 300, 600 and 900 K it is still rising at one of those limits."]}, "run_times": {"this_property": ["r²SCAN+SOC single point with band energies, 8 runs (12 atoms, 120 k-points): from 11 s (bands at 14 k-points) to 22 s (bands at 99 k-points) on 16 vCPUs (AMD EPYC), summing to 2.4 min.", "Gaussian-process model of a hybrid's correction to the bands, 4 runs: 3 to 4 s each on 4 vCPUs (AMD EPYC), summing to 14 s.", "HSE06+SOC single point with band energies, 3 runs (12 atoms, 24 k-points, light settings): from 61 s (bands at 16 k-points) to 65 s (bands at 20 k-points) on 16 vCPUs (AMD EPYC), summing to 3.2 min.", "HSE06+SOC single point with band energies, 5 runs (12 atoms, 24 k-points, light settings): from 2.3 min (bands at 6 k-points) to 10 min (bands at 168 k-points) on 16 vCPUs (Intel Xeon), summing to 29 min.", "BoltzTraP2, band interpolation and Boltzmann transport, 2 runs (12 atoms, 12 bands): 68 s (413 irreducible k-points) and 83 s (377 irreducible k-points) on 4 vCPUs (AMD EPYC).", "BoltzTraP2, band interpolation and search for valleys (12 atoms, 12 bands, 377 irreducible k-points): 35 s on 4 vCPUs (AMD EPYC).", "Together these used 9.4 vCPU-hours."]}}